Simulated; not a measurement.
{"formula": "Tl2OsBr4Cl2", "space_group": "C2/m", "property": "a calculation that gave no result", "of": {"calculation": "magnetocrystalline anisotropy", "settings": {"functional": "r2SCAN", "self-consistent": false}}, "method": {"name": "magnetocrystalline anisotropy, for the crystal as relaxed in r²SCAN+rVV10", "program": "dft"}, "notes": ["The remaining notes are on the crystal's structure and ground state.", "Without a U, the gap in r²SCAN+rVV10 of a compound with moments on an open d shell can be several times too narrow.", "The magnetic orders were compared without spin–orbit coupling, which is strong on Os, and can change which is lowest.", "r²SCAN+rVV10 can choose the wrong magnetic order, or give one to a crystal that really has none."], "structure": {"cell": {"a": 11.744, "b": 7.341, "c": 7.486, "beta": 128.86}, "sites": [["Tl", "4i", 0.249, 0, 0.7264], ["Os", "2a", 0, 0, 0], ["Br", "8j", 0.0225, 0.2401, 0.7864], ["Cl", "4i", 0.2495, 0, 0.2821]], "relaxed_in": "r²SCAN+rVV10", "starting_structure": "a calculated one from the Alexandria database"}, "ground_state": {"method": "r²SCAN+rVV10", "program": "dft", "energy_above_hull_meV_per_atom": 0, "magnetic_order": "antiferromagnetic"}, "notes_on_the_results": {"notes": ["The anisotropy is not settled, since second variation couldn't be solved, and self-consistent runs alone aren't made for an order of so low a symmetry. The finest k-mesh has 36 points, with a smearing of 0.05 eV."]}, "run_times": {"this_calculation": ["r²SCAN single point with force-theorem magnetic anisotropy, stopped by an error (18 atoms, 36 k-points, spin-polarised): 63 s on 16 vCPUs (Intel Xeon).", "r²SCAN single point (18 atoms, 36 k-points, spin-polarised): 32 s on 16 vCPUs (Intel Xeon).", "pymatgen, Ewald sums of magnetic dipoles: 1 s on 4 vCPUs (Intel Xeon).", "Together these used 25 vCPU-minutes."]}}